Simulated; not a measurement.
{"formula": "Cr2MnFeAl2", "space_group": "P4mm", "property": "Bader charges", "method": {"name": "r²SCAN, with Bader's analysis of the density", "program": "our DFT code", "known_error": "In our tests on over 100 crystals, our DFT code's and VASP's mean charges of an element differed by 0.01 e in the median, and by about 0.3 e at most, in perchlorates, where our DFT code's match a calculation with all the electrons."}, "notes": ["Sites are numbered by element in the order of the structure's list, and are given only where an element's atoms differ by 0.05 e or more.", "A Bader charge is not an oxidation state: in a salt it's usually smaller, and in an alloy it also counts how the atoms share the space.", "Our own script averages the atoms' charges, and gives any maximum of the density on a bond between two like atoms of a non-metal or metalloid to those atoms.", "Electrons between the atoms, as in an electride, count as an atom's unless the density has a maximum there.", "The remaining notes are on the crystal's structure and ground state.", "r²SCAN puts the magnetic metals Cr, Fe and Co too low in energy beside many of their compounds, so one that has been made can seem unstable, most of all where that element is among its competing phases.", "r²SCAN can give a metal moments that are too large, or that the real one lacks, and can choose the wrong order.", "r²SCAN's large moments on Cr made several metals' volumes over 5% too large in our tests."], "caution": "The crystal's structure or ground state is in some doubt; see the notes after the results.", "values": {"mean_charges_e": {"Cr": -0.03, "Mn": -0.23, "Fe": -1.05, "Al": 0.67}, "charges_of_unlike_sites_e": {"Cr1": 0.02, "Cr2": -0.08, "Al1": 0.98, "Al2": 0.36}, "mean_basin_volumes_Å3": {"Cr": 14.1, "Mn": 15.3, "Fe": 15.9, "Al": 11.2}}, "structure": {"cell": {"a": 2.963, "c": 9.344}, "sites": [["Cr", "1a", 0, 0, 0], ["Cr", "1a", 0, 0, 0.3427], ["Mn", "1b", 0.5, 0.5, 0.5209], ["Fe", "1b", 0.5, 0.5, 0.8491], ["Al", "1a", 0, 0, 0.6993], ["Al", "1b", 0.5, 0.5, 0.1687]], "relaxed_in": "r²SCAN", "starting_structure": "a calculated one, made by putting other elements into a structure from the Materials Project or the Crystallography Open Database and relaxing it with the learned potential PET-OMat"}, "ground_state": {"method": "r²SCAN", "program": "our DFT code", "energy_above_hull_meV_per_atom": 133, "magnetic_order": "antiferromagnetic"}, "notes_on_the_results": {"notes": ["The remaining notes are on the crystal's structure and ground state.", "In its magnetic order, a distortion strains the crystal by up to 0.9%, which is averaged out in the structure that is given."]}, "run_times": {"this_property": ["Our DFT code, r²SCAN single point with Bader charges (12 atoms, 576 k-points, spin-polarised): 57 s on 16 vCPUs (AMD EPYC)."]}}